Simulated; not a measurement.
{"material": "amorphous SiO₂/largely crystalline HfO₂ with an oxide layer of 75% V and 25% Dy", "family": "dipole layers between amorphous silica and largely crystalline hafnia", "design": {"dopant": "V", "codopant": "Dy", "share": 25}, "added_cations_1e14_per_cm2": {"Dy": 1.81, "V": 5.44}, "method": "Learned potentials made this structure. NEP89 quenched the two films, and PET-MAD relaxed them, and then, with every mass set to 25 u, melted the middle of the stack at 5000 K, held it at 3200 K for 4.5 ps, cooled it to 1400 K in 9 ps and then to 100 K, and relaxed it. r²SCAN in our DFT code at 500 eV (PAW, Γ point, dipole correction) then relaxed it for up to 12 steps, towards 0.12 eV/Å. Atoms tagged 0 stayed where the potentials put them, and those tagged 2 moved as one body. The undoped stacks' and crystalline oxides' values were calculated beforehand in our DFT code, with the same PAW files. A threshold shift is the vacuum step of a blank, which is the same stack with a layer of HfO₂, less this stack's. The learned potential is poor for open 4f shells, so it melted Y in place of Dy, and only the DFT relaxation tells the two apart. There Dy is trivalent, with its 4f electrons held in the core, so their levels are left out of the gap.", "check_against_measurements": "This method missed its check: for six elements, differences between mean shifts were 0.32 V off, where 0.25 was allowed and predicting no change gives 0.44. That supports a large change's direction, and not its size. The other quantities are unchecked. Measured with Dy alone, in other stacks: about −0.25 V from a 1 nm cap, of which an unknown share reached the interface (Van Elshocht et al., Journal of Vacuum Science and Technology B 27, 209, 2009). No measured shift was compared for V.", "limits": "There is no silicon channel, gate metal or fixed charge, and the layer was put at the interface by hand. The potentials have no explicit long-range electrostatics. PET-MAD's energies favour large dipoles more than r²SCAN's do, so it probably exaggerates differences between layers. The slab's free faces can set its gap. The melt's height is fixed by an assumed volume for each oxide, which the added thickness mostly repeats.", "note": "This is one small glass. Its step scatters from glass to glass by 0.6 to 1.2 V, depending on the layer, so only the mean of many is a prediction. A state's shares are as our DFT code divides it among the atoms, and another division would give other shares.", "caution": "Some of these results are doubtful; see the notes after them.", "zero_of_the_shifts": "The blank only adds HfO₂ to HfO₂, which should shift nothing, yet its vacuum step lies 0.26 ± 0.05 V from that of the stack with no layer, for an unknown cause. So the zero of these shifts is unsure by about that much, and those from the blank were mostly more negative than the measured ones. This layer's mean shift is negative from the blank and positive from the stack with no layer, so the calculation doesn't show which way it moves a threshold.", "threshold_shift_of_all_cells_V": {"mean": -0.246, "standard_error": 0.07, "cells": 124, "mean_from_the_stack_with_no_layer": 0.017}, "r2SCAN": {"vacuum_step_hafnia_less_silica_eV": -1.968, "slab_gap_eV": 1.694, "highest_filled_state_shares": {"O": 0.95, "Si": 0.03, "Hf": 0.0, "V": 0.01, "Dy": 0.01}, "lowest_empty_state_shares": {"O": 0.22, "Si": 0.0, "Hf": 0.03, "V": 0.75, "Dy": 0.0}, "threshold_shift_V": 0.278, "largest_force_left_eV_per_angstrom": 0.091, "dopants": {"Dy": {"effective_coordination_number": 5.17, "oxygen_bond_angstrom": 2.264, "share_of_its_oxygens_on_Si": 0.22, "share_of_its_oxygens_on_Hf": 0.44}, "V": {"effective_coordination_number": 3.8, "oxygen_bond_angstrom": 1.717, "share_of_its_oxygens_on_Si": 0.31, "share_of_its_oxygens_on_Hf": 0.54}}, "Si_O_Si_bridges": 43, "oxygens_on_one_Si": 11, "O_O_bonds": 0}, "structure_from_the_learned_potentials": {"cell_angstrom": [10.5, 10.5, 30.0], "elements": "O O O O O O O O O Si O O Si Si O Si Si Si O O O O O O O Si O O O O O Si O O O O O O O O O O Si Si Si O Si O O O Si O O O Si Si O O Si Si Si O Si O Si Si O O Si O Si Si O Hf O O O O O O O Hf Hf O O O Hf Hf O Hf O O O Hf Hf O Hf O O O Hf O O O O O O Hf O O O O Hf O O Hf O Hf Hf O O O O Hf O Hf O O O O O Hf O Hf Hf O Hf Hf O Hf O Hf O O O O O O O V O Dy V O V O O V V O O O Dy O O O O O V O", "tags": "10010001001010111010110111011000110111100011001000000010111011111011000022212112122111212112221111111212121121222111112212211211122222122122212211111111111111111111111111", "positions_angstrom": [[2.444, 2.08, 10.512], [7.977, 2.748, 7.004], [0.426, 9.484, 7.586], [1.988, 8.335, 13.587], [2.584, 2.646, 5.876], [4.185, 0.449, 6.338], [9.515, 9.741, 5.399], [1.498, 5.558, 9.967], [2.039, 4.202, 7.903], [7.746, 1.691, 8.199], [7.35, 1.899, 14.831], [6.371, 1.012, 7.743], [2.87, 0.913, 9.483], [0.568, 9.525, 5.96], [4.373, 6.866, 18.668], [5.261, 4.948, 9.842], [2.029, 5.626, 11.497], [9.56, 9.828, 8.374], [6.976, 9.784, 13.869], [1.297, 8.131, 5.462], [8.524, 6.471, 10.136], [4.51, 0.819, 9.642], [8.597, 4.931, 5.762], [7.554, 8.603, 11.503], [7.65, 2.138, 9.771], [3.516, 2.957, 11.397], [0.085, 3.268, 6.374], [9.568, 9.225, 20.78], [5.497, 6.067, 11.034], [8.351, 9.051, 7.618], [9.152, 0.88, 8.204], [5.559, 10.349, 6.995], [3.931, 2.113, 12.698], [10.001, 7.879, 11.919], [2.138, 6.81, 7.638], [2.752, 9.773, 9.709], [9.536, 9.092, 9.8], [8.675, 0.502, 11.928], [2.756, 4.267, 11.928], [9.245, 4.48, 8.346], [2.243, 1.184, 8.029], [7.773, 6.522, 7.713], [8.86, 7.964, 10.77], [4.578, 7.31, 11.575], [9.147, 3.828, 6.838], [1.614, 5.299, 5.58], [3.506, 1.296, 14.047], [8.038, 7.598, 5.377], [1.598, 0.23, 5.627], [6.657, 4.666, 8.973], [1.607, 3.85, 6.384], [4.051, 5.562, 8.896], [10.165, 6.702, 6.742], [6.602, 9.758, 5.856], [7.625, 1.641, 11.316], [1.216, 6.734, 6.303], [1.952, 1.532, 14.428], [4.62, 7.743, 13.144], [4.422, 9.665, 9.612], [2.69, 1.112, 6.459], [3.522, 8.63, 13.997], [3.038, 6.881, 11.382], [7.373, 10.002, 12.351], [4.918, 8.629, 10.714], [0.624, 2.023, 15.297], [8.066, 5.465, 8.894], [4.77, 3.537, 10.507], [6.356, 0.627, 11.62], [8.619, 6.443, 6.341], [5.19, 9.317, 8.227], [2.451, 5.576, 8.651], [8.099, 9.102, 6.007], [5.606, 3.926, 22.806], [4.137, 7.427, 24.193], [2.841, 2.18, 24.568], [1.762, 5.585, 20.779], [5.283, 9.176, 24.619], [4.665, 3.892, 18.979], [9.612, 2.105, 20.649], [8.136, 3.928, 22.616], [4.6, 0.544, 19.025], [6.723, 5.676, 23.097], [1.472, 2.18, 23.093], [10.118, 3.989, 19.059], [7.017, 5.779, 21.022], [4.311, 2.181, 20.791], [1.474, 9.178, 23.091], [0.432, 5.887, 19.202], [0.034, 2.176, 24.62], [3.131, 0.455, 20.52], [0.392, 9.275, 17.185], [2.842, 9.181, 24.566], [2.84, 5.682, 24.567], [4.136, 0.426, 24.196], [8.616, 3.915, 20.558], [1.766, 2.253, 20.869], [3.204, 3.854, 20.478], [7.016, 0.357, 19.091], [4.308, 5.62, 20.843], [6.196, 2.047, 17.296], [4.742, 7.007, 16.721], [2.887, 7.428, 22.609], [1.844, 9.195, 20.989], [5.281, 5.676, 24.619], [8.28, 10.092, 16.675], [8.091, 5.679, 24.572], [7.086, 2.116, 20.981], [5.888, 2.259, 19.261], [0.356, 3.929, 22.807], [6.943, 9.096, 20.808], [0.358, 7.429, 22.806], [0.035, 9.178, 24.619], [9.387, 7.428, 24.199], [2.17, 3.574, 18.554], [9.791, 7.522, 18.989], [5.813, 5.513, 19.419], [9.963, 2.928, 14.491], [0.549, 9.189, 19.278], [4.135, 3.926, 24.197], [8.137, 0.428, 22.614], [9.75, 0.426, 18.806], [8.093, 2.18, 24.574], [8.138, 7.427, 22.614], [0.525, 2.122, 19.096], [9.532, 5.754, 20.761], [6.724, 2.178, 23.099], [4.353, 9.088, 20.424], [6.199, 5.383, 17.18], [1.808, 0.42, 19.049], [2.886, 0.428, 22.61], [5.608, 0.428, 22.806], [9.389, 0.427, 24.197], [0.358, 0.428, 22.802], [1.472, 5.68, 23.093], [3.194, 7.351, 20.461], [5.283, 2.177, 24.623], [6.724, 9.178, 23.096], [8.443, 0.416, 20.524], [5.61, 7.427, 22.805], [9.386, 3.927, 24.2], [8.092, 9.18, 24.571], [8.393, 7.469, 20.515], [2.884, 3.928, 22.612], [0.034, 5.678, 24.621], [1.258, 5.7, 17.239], [0.291, 1.829, 16.979], [7.818, 2.955, 12.277], [1.806, 7.538, 19.064], [10.126, 7.284, 14.583], [7.556, 6.566, 17.091], [3.814, 10.207, 13.802], [5.768, 3.456, 15.857], [9.888, 0.054, 16.76], [7.486, 4.392, 14.609], [2.291, 4.447, 16.96], [3.828, 5.119, 16.304], [3.781, 8.227, 15.548], [5.682, 9.67, 19.273], [8.258, 3.045, 14.02], [4.553, 1.728, 15.2], [7.209, 3.935, 19.18], [1.604, 3.49, 15.796], [6.354, 0.042, 15.743], [0.957, 5.818, 12.689], [8.975, 5.95, 16.755], [6.634, 7.567, 16.008], [5.543, 9.019, 17.748], [7.25, 7.052, 18.807], [0.488, 7.424, 13.28], [10.306, 0.503, 15.141]]}, "structure_after_r2SCAN": {"cell_angstrom": [10.5, 10.5, 30.0], "elements": "O O O O O O O O O Si O O Si Si O Si Si Si O O O O O O O Si O O O O O Si O O O O O O O O O O Si Si Si O Si O O O Si O O O Si Si O O Si Si Si O Si O Si Si O O Si O Si Si O Hf O O O O O O O Hf Hf O O O Hf Hf O Hf O O O Hf Hf O Hf O O O Hf O O O O O O Hf O O O O Hf O O Hf O Hf Hf O O O O Hf O Hf O O O O O Hf O Hf Hf O Hf Hf O Hf O Hf O O O O O O O V O Dy V O V O O V V O O O Dy O O O O O V O", "tags": "10010001001010111010110111011000110111100011001000000010111011111011000022212112122111212112221111111212121121222111112212211211122222122122212211111111111111111111111111", "positions_angstrom": [[2.445, 2.036, 10.526], [7.977, 2.748, 7.004], [0.426, 9.484, 7.586], [2.166, 8.323, 13.591], [2.584, 2.646, 5.876], [4.185, 0.449, 6.338], [9.515, 9.741, 5.399], [1.533, 5.528, 9.997], [2.039, 4.202, 7.903], [7.746, 1.691, 8.199], [7.703, 1.872, 14.665], [6.371, 1.012, 7.743], [2.867, 0.88, 9.48], [0.568, 9.525, 5.96], [4.904, 6.779, 18.46], [5.264, 4.932, 9.807], [2.09, 5.574, 11.52], [9.56, 9.828, 8.374], [7.252, 9.753, 13.83], [1.297, 8.131, 5.462], [8.572, 6.442, 10.134], [4.509, 0.786, 9.677], [8.597, 4.931, 5.762], [7.642, 8.576, 11.471], [7.665, 2.156, 9.753], [3.564, 2.91, 11.351], [0.085, 3.268, 6.374], [10.114, 9.087, 20.508], [5.554, 6.018, 11.009], [8.351, 9.051, 7.618], [9.152, 0.88, 8.204], [5.559, 10.349, 6.995], [4.148, 2.062, 12.578], [10.134, 7.858, 11.857], [2.138, 6.81, 7.638], [2.751, 9.737, 9.69], [9.58, 9.065, 9.776], [8.838, 0.468, 11.807], [2.806, 4.202, 11.95], [9.245, 4.48, 8.346], [2.243, 1.184, 8.029], [7.773, 6.522, 7.713], [8.944, 7.928, 10.746], [4.648, 7.256, 11.552], [9.147, 3.828, 6.838], [1.614, 5.299, 5.58], [3.826, 1.207, 13.92], [8.038, 7.598, 5.377], [1.598, 0.23, 5.627], [6.657, 4.666, 8.973], [1.607, 3.85, 6.384], [4.051, 5.562, 8.896], [10.165, 6.702, 6.742], [6.602, 9.758, 5.856], [7.772, 1.623, 11.271], [1.216, 6.734, 6.303], [2.27, 1.406, 14.291], [4.765, 7.625, 13.127], [4.418, 9.635, 9.61], [2.69, 1.112, 6.459], [3.718, 8.578, 13.972], [3.107, 6.819, 11.396], [7.548, 9.987, 12.298], [4.933, 8.6, 10.708], [0.95, 1.954, 15.091], [8.066, 5.465, 8.894], [4.763, 3.513, 10.42], [6.506, 0.635, 11.651], [8.619, 6.443, 6.341], [5.19, 9.317, 8.227], [2.451, 5.576, 8.651], [8.099, 9.102, 6.007], [6.188, 3.786, 22.554], [4.719, 7.287, 23.942], [3.423, 2.04, 24.317], [2.32, 5.448, 20.545], [5.865, 9.036, 24.367], [5.172, 3.769, 18.727], [10.153, 1.968, 20.412], [8.718, 3.788, 22.364], [5.107, 0.404, 18.779], [7.305, 5.536, 22.845], [2.054, 2.039, 22.842], [10.613, 3.857, 18.813], [7.58, 5.637, 20.761], [4.848, 2.057, 20.547], [2.056, 9.038, 22.84], [0.969, 5.735, 18.976], [0.617, 2.036, 24.368], [3.649, 0.33, 20.259], [0.86, 9.18, 16.92], [3.424, 9.041, 24.314], [3.422, 5.542, 24.316], [4.719, 0.286, 23.944], [9.141, 3.783, 20.303], [2.313, 2.126, 20.605], [3.738, 3.735, 20.225], [7.518, 0.231, 18.849], [4.859, 5.487, 20.608], [6.639, 1.948, 17.079], [5.159, 6.931, 16.497], [3.469, 7.288, 22.357], [2.397, 9.065, 20.722], [5.864, 5.536, 24.367], [8.702, 9.958, 16.521], [8.673, 5.539, 24.321], [7.64, 1.984, 20.734], [6.394, 2.134, 19.047], [0.938, 3.789, 22.555], [7.497, 8.966, 20.559], [0.94, 7.289, 22.554], [0.617, 9.038, 24.367], [9.97, 7.288, 23.947], [2.652, 3.527, 18.291], [10.325, 7.362, 18.726], [6.341, 5.386, 19.169], [10.308, 2.901, 14.31], [1.075, 9.04, 19.001], [4.718, 3.786, 23.945], [8.719, 0.288, 22.363], [10.246, 0.302, 18.563], [8.675, 2.04, 24.322], [8.72, 7.287, 22.363], [1.028, 1.993, 18.856], [10.088, 5.62, 20.527], [7.306, 2.038, 22.847], [4.904, 8.959, 20.203], [6.63, 5.26, 16.976], [2.312, 0.296, 18.794], [3.468, 0.288, 22.358], [6.191, 0.288, 22.555], [9.971, 0.287, 23.946], [0.94, 0.288, 22.551], [2.054, 5.54, 22.841], [3.73, 7.216, 20.215], [5.865, 2.037, 24.372], [7.307, 9.038, 22.844], [8.974, 0.278, 20.268], [6.193, 7.287, 22.554], [9.969, 3.787, 23.949], [8.674, 9.04, 24.32], [8.94, 7.323, 20.246], [3.466, 3.788, 22.361], [0.616, 5.538, 24.37], [1.673, 5.628, 16.974], [0.694, 1.733, 16.764], [8.086, 2.955, 12.173], [2.334, 7.393, 18.824], [10.239, 7.438, 14.529], [7.986, 6.427, 16.807], [4.092, 10.118, 13.674], [6.113, 3.386, 15.667], [10.298, -0.061, 16.551], [7.807, 4.373, 14.485], [2.699, 4.372, 16.683], [4.243, 5.041, 16.059], [4.045, 8.191, 15.517], [6.2, 9.528, 19.05], [8.594, 3.041, 13.879], [4.889, 1.642, 15.055], [7.718, 3.794, 18.937], [1.976, 3.421, 15.546], [6.729, 0.031, 15.706], [1.048, 5.823, 12.739], [9.375, 5.763, 16.447], [7.017, 7.406, 15.733], [6.043, 8.917, 17.506], [7.776, 6.93, 18.535], [0.628, 7.474, 13.239], [10.587, 0.461, 14.923]]}, "notes_on_the_results": {"known_limit": "Where our DFT code holds a lanthanide's 4f shell in the core, it uses pslibrary's PAW files with an added f projector. That projector was set by agreement with VASP, so a repeat in VASP isn't wholly independent. "}, "run_times": ["melt and quench of 2 cells with the learned potential PET-MAD, 64 runs (170 atoms): 2,067 to 5,485 s each on 4 vCPUs (AMD EPYC, Intel Xeon).", "r²SCAN relaxation in our DFT code, 127 runs (170 atoms): 118 to 1,572 s each on 16 vCPUs (AMD EPYC, Intel Xeon).", "HSE06 single point in our DFT code, 4 runs (170 atoms): 917 to 1,765 s each on 16 vCPUs (AMD EPYC, Intel Xeon)."]}